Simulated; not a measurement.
{"material": "amorphous SiO₂/largely crystalline HfO₂ with an oxide layer of 50% Ge and 50% Ti", "family": "dipole layers between amorphous silica and largely crystalline hafnia", "design": {"dopant": "Ge", "codopant": "Ti", "share": 50}, "added_cations_1e14_per_cm2": {"Ge": 3.63, "Ti": 3.63}, "method": "Learned potentials made this structure. NEP89 quenched the two films, and PET-MAD relaxed them, and then, with every mass set to 25 u, melted the middle of the stack at 5000 K, held it at 3200 K for 4.5 ps, cooled it to 1400 K in 9 ps and then to 100 K, and relaxed it. r²SCAN at 500 eV (PAW, Γ point, dipole correction) then relaxed it for up to 12 steps, towards 0.12 eV/Å. Atoms tagged 0 stayed where the potentials put them, and those tagged 2 moved as one body. The undoped stacks' and crystalline oxides' values were calculated beforehand in the DFT code, with the same PAW files. A threshold shift is the vacuum step of a blank, which is the same stack with a layer of HfO₂, less this stack's.", "check_against_measurements": "This method missed its check: for six elements, differences between mean shifts were 0.32 V off, where 0.25 was allowed and predicting no change gives 0.44. That supports a large change's direction, and not its size. The other quantities are unchecked. No measured shift was compared for Ge. Measured with Ti alone, in other stacks: about +0.25 V for 1 nm of its oxide (Maeng et al., Applied Physics Letters 96, 082905, 2010).", "limits": "There is no silicon channel, gate metal or fixed charge, and the layer was put at the interface by hand. The potentials have no explicit long-range electrostatics. PET-MAD's energies favour large dipoles more than r²SCAN's do, so it probably exaggerates differences between layers. The slab's free faces can set its gap. The melt's height is fixed by an assumed volume for each oxide, which the added thickness mostly repeats.", "note": "This is one small glass. Its step scatters from glass to glass by 0.6 to 1.2 V, depending on the layer, so only the mean of many is a prediction. A state's shares are as the DFT code divides it among the atoms, and another division would give other shares.", "zero_of_the_shifts": "The blank only adds HfO₂ to HfO₂, which should shift nothing, yet its vacuum step lies 0.26 ± 0.05 V from that of the stack with no layer, for an unknown cause. So the zero of these shifts is unsure by about that much, and those from the blank were mostly more negative than the measured ones. This layer's mean shift is negative from the blank and positive from the stack with no layer, so the calculation doesn't show which way it moves a threshold.", "threshold_shift_of_all_cells_V": {"mean": -0.12, "standard_error": 0.07, "cells": 124, "mean_from_the_stack_with_no_layer": 0.134}, "r2SCAN": {"vacuum_step_hafnia_less_silica_eV": -1.952, "slab_gap_eV": 2.706, "highest_filled_state_shares": {"Si": 0.04, "O": 0.95, "Hf": 0.01, "Ge": 0.0, "Ti": 0.0}, "lowest_empty_state_shares": {"Si": 0.0, "O": 0.22, "Hf": 0.03, "Ge": 0.01, "Ti": 0.74}, "threshold_shift_V": 0.704, "largest_force_left_eV_per_angstrom": 1.611, "dopants": {"Ge": {"effective_coordination_number": 4.08, "oxygen_bond_angstrom": 1.77, "share_of_its_oxygens_on_Si": 0.0, "share_of_its_oxygens_on_Hf": 0.88}, "Ti": {"effective_coordination_number": 4.07, "oxygen_bond_angstrom": 1.854, "share_of_its_oxygens_on_Si": 0.29, "share_of_its_oxygens_on_Hf": 0.71}}, "Si_O_Si_bridges": 44, "oxygens_on_one_Si": 9, "O_O_bonds": 0}, "structure_from_the_learned_potentials": {"cell_angstrom": [10.5, 10.5, 29.0], "elements": "Si O O O O O O Si O Si O O Si O Si Si O O O O O O O Si O Si Si Si O Si O O Si O Si O O O Si Si O O O O O O Si Si O O O O O O Si Si O O O O O Si Si O O O O Si O Si O Si Hf O O Hf O O Hf Hf Hf O O Hf O O Hf O O O O O O Hf Hf O O Hf O O O O O O O O Hf O O Hf O O Hf Hf O O Hf O O O O O O Hf O Hf O O O Hf O O O Hf Hf Hf Hf O O O O O Hf Hf Ge O Ti O O Ge O Ti O O O O O Ti O O Ge Ge O O O O Ti O", "tags": "111010101010111010011001010101100011111010010110000111001101001101000001211112221112221121212212111211121112221221221211222121111212212121212222111111111111111111111111", "positions_angstrom": [[6.109, 5.21, 9.936], [2.562, 7.77, 13.877], [0.242, 7.24, 12.635], [4.388, 4.452, 6.142], [2.238, 8.649, 11.601], [7.135, 4.186, 6.074], [9.736, 2.463, 11.598], [8.097, 5.47, 6.45], [3.037, 10.136, 13.771], [2.338, 1.19, 5.886], [5.96, 1.278, 9.857], [5.652, 2.505, 7.519], [5.931, 8.042, 9.628], [6.674, 6.713, 10.159], [1.818, 7.356, 12.471], [0.326, 8.301, 8.511], [6.993, 1.294, 13.634], [5.387, 7.601, 8.119], [7.51, 8.94, 7.053], [5.34, 9.806, 13.138], [4.633, 4.968, 13.503], [2.685, 3.723, 7.854], [7.8, 0.941, 7.643], [9.925, 1.867, 10.104], [9.202, 10.196, 5.497], [5.485, 0.91, 13.23], [0.176, 9.542, 5.829], [9.414, 7.95, 13.323], [9.549, 5.746, 5.749], [4.414, 1.292, 10.441], [8.786, 8.849, 12.065], [5.148, 8.707, 5.857], [6.307, 1.23, 8.291], [0.181, 9.492, 7.443], [2.986, 8.976, 10.209], [7.109, 9.167, 9.952], [9.646, 8.329, 9.599], [4.439, 8.251, 10.226], [8.719, 4.419, 9.396], [5.132, 10.328, 6.114], [9.674, 5.116, 10.481], [1.743, 5.409, 5.914], [5.978, 4.854, 8.355], [3.56, 2.366, 9.612], [0.517, 6.892, 7.721], [3.445, 0.014, 10.258], [4.246, 5.938, 12.268], [0.481, 6.482, 6.147], [0.49, 7.967, 5.361], [2.345, 2.781, 5.428], [3.814, 0.568, 5.568], [4.715, 7.447, 12.722], [1.858, 8.585, 9.118], [2.628, 6.046, 11.964], [2.765, 4.144, 6.284], [6.256, 7.944, 6.789], [7.344, 4.237, 10.353], [9.467, 9.43, 17.407], [8.501, 5.274, 8.025], [4.835, 5.185, 10.929], [6.557, 0.323, 5.451], [7.849, 10.387, 6.382], [4.118, 8.762, 13.609], [9.114, 2.868, 9.07], [1.267, 0.123, 5.256], [0.974, 2.066, 9.585], [5.297, 0.058, 7.739], [2.272, 2.344, 8.599], [1.971, 1.234, 7.469], [5.749, 4.013, 6.965], [7.004, 6.656, 6.17], [8.688, 9.323, 10.494], [9.975, 2.204, 23.308], [1.769, 0.518, 20.088], [7.057, 3.736, 19.848], [0.589, 5.811, 19.652], [3.443, 0.543, 16.539], [3.577, 3.953, 23.735], [2.135, 7.451, 22.213], [4.726, 5.701, 23.301], [4.351, 3.725, 15.008], [6.8, 9.079, 18.618], [2.023, 7.49, 20.069], [9.973, 5.703, 23.317], [5.975, 5.702, 21.716], [6.017, 0.451, 23.683], [0.264, 2.134, 19.701], [3.562, 3.681, 16.778], [8.826, 7.454, 23.744], [5.117, 7.473, 20.12], [8.829, 0.46, 23.743], [1.486, 9.594, 17.938], [8.826, 3.952, 23.739], [4.724, 9.198, 23.307], [0.399, 9.152, 19.542], [0.725, 9.196, 21.732], [7.183, 0.656, 20.096], [9.402, 4.252, 12.299], [4.771, 1.647, 14.598], [0.768, 3.955, 23.682], [4.217, 8.97, 18.282], [8.201, 4.136, 13.839], [9.784, 4.256, 19.615], [3.253, 9.2, 21.919], [9.958, 7.394, 19.45], [1.124, 2.024, 17.863], [7.68, 5.357, 15.34], [8.504, 2.204, 21.919], [0.769, 0.453, 23.682], [7.39, 7.453, 22.21], [1.755, 3.761, 20.053], [3.577, 7.451, 23.734], [9.976, 9.202, 23.319], [3.649, 6.827, 18.927], [8.503, 9.205, 21.932], [3.249, 5.702, 21.918], [8.06, 0.272, 18.263], [0.732, 2.202, 21.726], [4.301, 4.937, 19.209], [9.723, 0.257, 19.659], [0.723, 5.706, 21.73], [3.256, 2.2, 21.925], [6.018, 3.958, 23.682], [5.741, 2.063, 19.611], [3.578, 0.449, 23.738], [6.945, 1.647, 15.605], [4.117, 6.79, 16.981], [2.494, 2.739, 14.369], [9.923, 8.895, 14.572], [7.391, 0.454, 22.215], [0.142, 3.532, 15.765], [8.502, 5.704, 21.929], [6.017, 7.448, 23.678], [5.758, 8.493, 16.706], [7.388, 3.954, 22.21], [3.092, 0.283, 18.483], [4.724, 2.201, 23.314], [6.691, 10.216, 16.21], [5.978, 2.208, 21.731], [8.332, 4.764, 17.171], [0.767, 7.454, 23.691], [5.978, 9.197, 21.725], [2.139, 3.951, 22.209], [2.14, 0.45, 22.211], [0.038, 1.926, 16.446], [4.657, 0.217, 19.95], [3.046, 3.925, 18.498], [0.596, 4.542, 13.184], [6.284, 3.702, 15.594], [5.465, 9.151, 19.816], [3.828, 2.222, 18.927], [2.832, 7.057, 15.67], [0.882, 0.602, 15.565], [6.749, 6.963, 16.072], [4.71, 1.628, 11.997], [2.499, 5.3, 15.104], [8.867, 1.407, 16.191], [0.247, 9.266, 16.175], [9.295, 0.334, 10.183], [1.31, 7.717, 16.252], [1.347, 4.065, 14.621], [8.34, 3.875, 18.653], [8.555, 6.727, 13.934], [9.037, 2.244, 18.498], [1.958, 5.594, 18.227], [6.567, 1.748, 17.79], [2.794, 0.898, 14.96], [4.369, 8.448, 15.215]]}, "structure_after_r2SCAN": {"cell_angstrom": [10.5, 10.5, 29.0], "elements": "Si O O O O O O Si O Si O O Si O Si Si O O O O O O O Si O Si Si Si O Si O O Si O Si O O O Si Si O O O O O O Si Si O O O O O O Si Si O O O O O Si Si O O O O Si O Si O Si Hf O O Hf O O Hf Hf Hf O O Hf O O Hf O O O O O O Hf Hf O O Hf O O O O O O O O Hf O O Hf O O Hf Hf O O Hf O O O O O O Hf O Hf O O O Hf O O O Hf Hf Hf Hf O O O O O Hf Hf Ge O Ti O O Ge O Ti O O O O O Ti O O Ge Ge O O O O Ti O", "tags": "111010101010111010011001010101100011111010010110000111001101001101000001211112221112221121212212111211121112221221221211222121111212212121212222111111111111111111111111", "positions_angstrom": [[6.183, 5.151, 9.925], [2.357, 7.154, 13.755], [0.204, 7.111, 12.112], [4.388, 4.452, 6.142], [2.482, 8.312, 11.655], [7.135, 4.186, 6.074], [9.618, 2.576, 11.564], [8.097, 5.47, 6.45], [2.714, 9.538, 13.846], [2.338, 1.19, 5.886], [5.929, 1.243, 9.86], [5.652, 2.505, 7.519], [5.956, 8.01, 9.611], [6.653, 6.679, 10.176], [1.772, 6.932, 12.226], [0.326, 8.301, 8.511], [6.676, 0.774, 13.677], [5.387, 7.601, 8.119], [7.51, 8.94, 7.053], [4.956, 9.386, 12.982], [4.426, 4.448, 13.448], [2.685, 3.723, 7.854], [7.8, 0.941, 7.643], [9.916, 1.942, 10.118], [9.202, 10.196, 5.497], [5.174, 0.464, 13.181], [0.176, 9.542, 5.829], [9.298, 7.633, 12.794], [9.549, 5.746, 5.749], [4.371, 1.196, 10.399], [8.775, 8.92, 11.914], [5.148, 8.707, 5.857], [6.307, 1.23, 8.291], [0.181, 9.492, 7.443], [3.026, 8.868, 10.223], [7.089, 9.182, 9.862], [9.588, 8.338, 9.515], [4.497, 8.217, 10.243], [8.841, 4.418, 9.358], [5.132, 10.328, 6.114], [9.817, 5.097, 10.411], [1.743, 5.409, 5.914], [5.978, 4.854, 8.355], [3.562, 2.31, 9.599], [0.517, 6.892, 7.721], [3.374, -0.068, 10.239], [4.166, 5.474, 12.206], [0.481, 6.482, 6.147], [0.49, 7.967, 5.361], [2.345, 2.781, 5.428], [3.814, 0.568, 5.568], [4.613, 6.958, 12.687], [1.814, 8.535, 9.21], [2.569, 5.606, 11.741], [2.765, 4.144, 6.284], [6.256, 7.944, 6.789], [7.474, 4.269, 10.362], [9.123, 8.728, 17.124], [8.501, 5.274, 8.025], [4.931, 4.88, 10.904], [6.557, 0.323, 5.451], [7.849, 10.387, 6.382], [3.847, 8.23, 13.487], [9.158, 2.871, 8.973], [1.267, 0.123, 5.256], [0.989, 2.098, 9.607], [5.297, 0.058, 7.739], [2.272, 2.344, 8.599], [1.971, 1.234, 7.469], [5.749, 4.013, 6.965], [7.004, 6.656, 6.17], [8.669, 9.396, 10.358], [9.66, 1.397, 23.247], [1.47, -0.283, 20.026], [6.725, 2.917, 19.899], [0.315, 4.999, 19.571], [3.136, -0.154, 16.477], [3.263, 3.146, 23.674], [1.82, 6.644, 22.152], [4.411, 4.894, 23.24], [3.896, 3.123, 14.852], [6.5, 8.277, 18.509], [1.739, 6.674, 20.003], [9.659, 4.896, 23.256], [5.66, 4.895, 21.655], [5.702, -0.356, 23.621], [-0.013, 1.29, 19.646], [3.192, 2.833, 16.656], [8.511, 6.647, 23.682], [4.808, 6.666, 20.018], [8.514, -0.347, 23.682], [1.169, 8.816, 17.882], [8.512, 3.145, 23.677], [4.409, 8.392, 23.246], [0.167, 8.309, 19.496], [0.41, 8.39, 21.67], [6.86, -0.186, 20.045], [9.091, 4.498, 12.284], [4.361, 1.067, 14.537], [0.454, 3.148, 23.62], [3.898, 8.188, 18.199], [8.19, 3.877, 13.969], [9.501, 3.451, 19.6], [2.938, 8.393, 21.858], [9.691, 6.587, 19.311], [0.775, 1.26, 17.784], [7.201, 4.419, 15.553], [8.19, 1.398, 21.858], [0.454, -0.354, 23.62], [7.076, 6.646, 22.149], [1.479, 2.972, 19.972], [3.262, 6.644, 23.673], [9.661, 8.396, 23.257], [3.36, 6.044, 18.776], [8.189, 8.398, 21.871], [2.934, 4.895, 21.857], [7.787, -0.53, 18.229], [0.417, 1.395, 21.665], [4.04, 4.164, 19.021], [9.44, -0.635, 19.559], [0.408, 4.899, 21.668], [2.941, 1.393, 21.864], [5.703, 3.151, 23.621], [5.406, 1.239, 19.588], [3.263, -0.358, 23.677], [6.601, 0.88, 15.666], [3.93, 6.077, 16.839], [2.076, 2.191, 14.17], [9.693, 8.158, 14.345], [7.077, -0.352, 22.154], [-0.102, 2.886, 15.734], [8.188, 4.898, 21.867], [5.702, 6.641, 23.616], [5.536, 7.694, 16.573], [7.074, 3.148, 22.148], [2.783, -0.528, 18.383], [4.409, 1.395, 23.253], [6.399, 9.49, 16.152], [5.663, 1.401, 21.67], [7.91, 3.886, 17.279], [0.453, 6.647, 23.63], [5.663, 8.391, 21.663], [1.825, 3.144, 22.148], [1.826, -0.356, 22.15], [-0.255, 1.256, 16.328], [4.347, -0.59, 19.878], [2.763, 3.118, 18.395], [0.277, 4.578, 13.352], [5.851, 2.999, 15.579], [5.16, 8.346, 19.714], [3.516, 1.428, 18.873], [2.628, 6.418, 15.504], [0.539, -0.082, 15.463], [6.681, 6.323, 15.879], [4.586, 1.399, 11.997], [2.298, 4.617, 15.067], [8.543, 0.826, 16.183], [-0.069, 8.539, 15.957], [9.291, 0.382, 10.113], [1.098, 7.026, 16.097], [0.961, 3.542, 14.505], [8.018, 3.011, 18.745], [8.363, 6.353, 12.808], [8.701, 1.394, 18.603], [1.692, 4.817, 18.141], [6.285, 0.999, 17.796], [2.453, 0.33, 14.935], [4.17, 7.838, 15.095]]}, "run_times": ["melt and quench of 2 cells with the learned potential PET-MAD, 64 runs (168 atoms): 2,103 to 5,665 s each on 4 vCPUs (AMD EPYC, Intel Xeon).", "r²SCAN relaxation, 126 runs (168 atoms): 106 to 608 s each on 16 vCPUs (AMD EPYC, Intel Xeon).", "HSE06 single point, 4 runs (168 atoms): 455 to 755 s each on 16 vCPUs (AMD EPYC)."]}